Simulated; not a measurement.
{"formula": "Sr2CaUN4", "space_group": "P2/m", "property": "refractive index and optical absorption", "method": {"name": "r²SCAN by independent particles, moved to HSE06's gap, without excitons, local fields, phonons or spin–orbit coupling", "program": "dft", "known_error": "In our tests on 54 crystals with direct gaps over 1.2 eV, it missed the refractive index measured below the gap by 3% on average, while Abbe numbers were about a quarter too high, and absorption near the edge was often only half the measured."}, "notes": ["The onsets share the error of HSE06's gap. In our three tests on gaps that end in an empty f level, HSE06 without spin–orbit coupling lay 0 to 1.1 eV above the measured optical gap.", "Coordinates of k are in the reciprocal axes of the conventional cell.", "The remaining notes are on the crystal's structure and ground state.", "In our tests against measurement, r²SCAN bound U₂N₃ too strongly, by 0.12 to 0.15 eV per atom, though it had UN's formation energy right.", "The gap in r²SCAN is typically 20 to 30% too narrow, by our tests.", "With spin–orbit coupling a gap in r²SCAN is usually too narrow, so it needn't be nearer the real one than the gap without."], "caution": "Some of these results are doubtful; see the notes after them.", "structure": {"cell": {"a": 6.061, "b": 3.627, "c": 6.25, "beta": 108.7}, "sites": [["Sr", "1a", 0, 0, 0], ["Sr", "1e", 0.5, 0.5, 0], ["Ca", "1f", 0, 0.5, 0.5], ["U", "1g", 0.5, 0, 0.5], ["N", "2m", 0.288, 0, 0.699], ["N", "2n", 0.2802, 0.5, 0.29]], "relaxed_in": "r²SCAN", "starting_structure": "a calculated one from the Alexandria database"}, "values": {"refractive_index_at_long_wavelengths": 2.49, "electronic_permittivity": 6.2, "refractive_index_at_589_nm": 2.72, "refractive_index_at_589_nm_by_polarisation": {"at 52° from a": 2.59, "at 34° from c": 2.74, "along b": 2.8}, "birefringence_at_long_wavelengths": 0.182, "birefringence_at_589_nm": 0.209, "abbe_number": null, "onset_of_direct_absorption_at_1_per_μm_eV": 2.54, "onset_above_band_gap_eV": 0.66, "onset_of_direct_absorption_at_10_per_μm_eV": 2.95, "direct_absorption_at_589_nm_per_μm": 0, "efficiency_of_an_ideal_solar_cell_0.5_μm_thick_by_direct_absorption_percent": 9.9}, "ground_state": {"method": "r²SCAN", "program": "dft", "energy_above_hull_meV_per_atom": 24, "magnetic_order": "none"}, "notes_on_the_results": {"notes": ["Every transition is moved up by 0.89 eV, which makes the least direct gap 2.15 eV, as in HSE06. The band gap in HSE06 is 1.88 eV, and without phonons nothing is absorbed between the two.", "The transition across r²SCAN's least direct gap, at the zone-boundary point k = (0.5, 0, −0.5), is weak: its Kane energy 2|p|²/m is 0.03 eV, as a mean over polarisations. No transition at that point up to 3.0 eV higher has a mean Kane energy of 1 eV.", "Direct absorption that is under 1 per μm, but can still matter in a thick piece, begins at the least direct gap of 2.15 eV.", "Some polarisation reaches 1 per μm at 2.53 eV, and at 2.73 eV all of them do, a spread of 0.20 eV. The first polarisation lies along b and the last at 6° from c, 90° apart.", "Up to 9 eV, the mean ε₂, smoothed by 0.1 eV, has peaks of 5.0 at 3.9 eV and 6.4 at 6.3 eV.", "The mean index rises by 0.3107 from 656 to 486 nm, for an Abbe number of 5.5, which doesn't count, since the crystal absorbs at or near those wavelengths.", "Sunlight (AM1.5G) offers 17.5 mA/cm² above the band gap of 1.88 eV, of which a film 500 nm thick on a mirror, with no reflection at its front, absorbs 7.0 by direct transitions. With only the radiative loss of a perfect absorber with that gap, a film's efficiency would be 9.9%.", "With an empty 5f shell, the real absorption can begin far under HSE06's gap. UO₃'s begins about 1 eV under it (Wei et al., Chem. Sci. 16, 6744, 2025), and uranyl salts absorb from 2.5 eV (Skrodzki et al., Sci. Rep. 8, 11629, 2018), though our HSE06 gives UO₂F₂ a gap of 5.0 eV. If p, d or f levels of uranium form a band edge, spin–orbit coupling mixes them, which can brighten a weak or forbidden transition, though not one that parity forbids, and can shrink the spread between polarisations. r²SCAN misplaces the f levels of uranium, so the transitions from or to them are unreliable.", "Spin–orbit coupling, which is left out, narrows the least direct gap by 0.17 eV, and may move the onsets by as much. The absorption at 589 nm could then be much stronger."]}, "run_times": {"this_property": ["HSE06 single point with band energies (8 atoms, 120 k-points, bands at 4 k-points): 86 s on 16 vCPUs (Intel Xeon).", "r²SCAN single point with independent-particle optics (8 atoms, 120 k-points, 60-point k-mesh for the optics, 87 bands, k·p interpolation between the k-points): 66 s on 4 vCPUs (Intel Xeon).", "r²SCAN single point with independent-particle optics (8 atoms, 120 k-points, 1 k-point for the optics, 39 empty bands): 29 s on 4 vCPUs (Intel Xeon).", "Together these used 29 vCPU-minutes."]}}